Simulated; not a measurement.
{"formula": "Te", "space_group": "P3_121", "property": "point defect", "of": {"defect": "Sb on Te's site"}, "method": {"name": "r²SCAN+rVV10 supercell at one k-point, searched from several starting structures in PBEsol, corrected for its size, and set against HSE06's band edges, with the energies of the states that are stable or nearly so from a larger supercell of 117 atoms", "program": "VASP 6.6.1, with our DFT code for the band edges and the permittivity, and pydefect 0.10.1 for the correction", "known_error": "Twenty-four acceptors' levels were 0.26 eV from measured ones on average, and mostly too deep; formation energies were 0.5 eV off for Schottky and Frenkel pairs, nearly all in halides, and a like calculation of neutral oxygen vacancies was 0.8 eV off; those tests had no larger supercell, with which 21 acceptors' error fell from 0.22 to 0.16 eV."}, "notes": ["Only the nearest neighbours are listed, so longer bonds may be left out.", "The remaining notes are on the crystal's structure and ground state.", "The ground state's two gaps alone don't show whether spin–orbit coupling has inverted the bands.", "With spin–orbit coupling a gap in r²SCAN+rVV10 is usually too narrow, unless the bands are inverted, so it needn't be nearer the real one than the gap without."], "caution": "The crystal's structure or ground state is in some doubt; see the notes after the results.", "values": {"host_band_gap_eV": 0.6, "stable_charges": [0, -1], "transition_levels": [{"charges": "0/-1", "above_valence_band_eV": 0.0, "below_conduction_band_eV": 0.6, "kind": "shallow acceptor"}], "formation_energy_with_fermi_level_at_valence_band_top_eV": {"0": 0.63, "-1": 0.63}, "formation_energy_with_fermi_level_in_mid_gap_eV": 0.33, "growth_for_these_energies": {"favours_the_defect": "most", "chemical_potentials_from_elements_at_0_K_eV": {"Sb": -0.32, "Te": 0.0}, "in_equilibrium_with": ["solid Sb₂Te₃ from the Materials Project"]}}, "structure": {"cell": {"a": 4.466, "c": 5.949}, "sites": [["Te", "3a", 0.2649, 0, "1/3"]], "relaxed_in": "r²SCAN+rVV10", "starting_structure": "a measured one from the Crystallography Open Database"}, "ground_state": {"method": "r²SCAN+rVV10", "program": "our DFT code", "energy_above_hull_meV_per_atom": 0, "magnetic_order": "none"}, "notes_on_the_results": {"notes": ["Charges from +1 to −1 were calculated, in a supercell of 54 atoms whose images lie 13.4 Å apart. There, at one mean-value k-point, away from Γ, VASP relaxed nine defect structures with PBEsol, and then, with r²SCAN+rVV10, the best at each charge that the defect held. A relaxation stops, often at its first step in the second functional, once it is predicted to gain under 4 meV more in the first or 8 meV in the second, and that gain is counted. One that runs out of steps may have up to 50 meV left. The size correction (after Kumagai and Oba) uses a static permittivity of 38 to 54 by axis. Across a direct gap of only 0.34 eV that permittivity may be too large, and so the correction too small.", "Aligned by the mean electrostatic potential, HSE06's valence-band top lies 0.18 eV below r²SCAN+rVV10's, and its conduction-band bottom 0.15 eV above r²SCAN+rVV10's, whose gap is 0.28 eV with the supercell's settings. These values leave out spin–orbit coupling, which narrows the ground state's gap by 0.18 eV. Unless it is said below, a deep level stays put while those edges move, so its depth changes by that edge's shift.", "With r²SCAN+rVV10, VASP also relaxed the states that are stable or nearly so in a larger supercell, of 117 atoms whose images lie 17.2 Å apart, and corrected them likewise. That changed their energies by +0.05 eV at −1. The results include those changes, while the structures and any other state's energy are the first cell's. Counting from the valence-band top, the first cell alone gave (0/−1) shallow, under 0.01 eV from the valence-band top by a hydrogen-like model.", "The level (0/−1) is shallow: no deeper state of its hole was found by a search that began in PBEsol, and a hydrogen-like model with a calculated band mass of 0.28 free-electron masses binds it by under 0.01 eV.", "At a charge of −1, it has 6 Te at 2.86 to 3.42 Å, where Te had 4 Te at 2.85 to 3.50 Å.", "The remaining notes are on the crystal's structure and ground state.", "Learned potentials relaxed some other structures of this formula and put them higher, and DFT didn't calculate them, so one may still be lower.", "In r²SCAN+rVV10, a gap as narrow as this crystal's is often half the real one, or less."]}, "run_times": {"this_property": ["Our DFT code, r²SCAN single point, 2 runs (3 atoms): 4 s (100 k-points) and 4 s (525 k-points) on 4 vCPUs.", "Our DFT code, r²SCAN single point with band energies, 5 runs (3 atoms): from 6 s (288 k-points, bands at 14 k-points) to 12 s (288 k-points, bands at 132 k-points) on 4 vCPUs, summing to 43 s.", "Our DFT code, HSE06 single point with band energies (3 atoms, 144 k-points, bands at 3 k-points): 27 s on 16 vCPUs (AMD EPYC).", "Our DFT code, r²SCAN DFPT Γ-point phonons, permittivity and Born charges with their ground state (3 atoms, 525 k-points, 972-point k-mesh for the density and further k-points of its own for the field's response): 2.9 min on 4 vCPUs (Intel Xeon Platinum 8259CL).", "pydefect, finite-size charge corrections, 9 runs: 2 to 3 s each on 4 vCPUs (AMD EPYC), summing to 19 s.", "Its runs, timed or not, include those on the perfect crystal, and any on an element, but not those behind its hull of competing phases."]}}